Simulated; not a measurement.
{"formula": "NiRh4ZnAl2", "space_group": "P4/mmm", "property": "relaxed structure and formation energy", "method": {"name": "r²SCAN", "program": "dft", "known_error": "On magnetic metals in our tests, it missed measured formation enthalpies by 0.08 eV per atom and volumes by 2% on average. Its competing phases and elements may have used any of our builds. Put on one zero, their energies agreed within 0.13 meV per atom in nine of ten, but about one magnetic run in fifty ended in another state."}, "notes": ["A learned potential took the relaxation's first steps, and DFT finished it. No distortion of lower symmetry was looked for, except any that an order of spins or orbitals brings, so the crystal may be unstable against one.", "The hull is built from a list of measured and predicted phases of these elements, in the same method. Most of those were relaxed by a learned potential and then loosely by DFT, which in a few left the potential's cell as it was.", "In our tests the cohesive energies of 22 transition metals missed by 0.4 eV per atom on average, and a compound carries its elements' errors in proportion.", "The states at the Fermi level are averaged over about 0.1 eV.", "A label such as Al1 counts that element's sites, in the structure's order.", "Our list of phases has no other structure of this formula, so none was compared.", "r²SCAN can give a metal moments that are too large, or that the real one lacks, and can choose the wrong order."], "values": {"formation_energy_eV_per_atom": -0.714, "energy_above_hull_meV_per_atom": 24, "cohesive_energy_eV_per_atom": 5.1, "band_gap_eV": 0.0, "states_at_fermi_level_per_eV_per_atom": 0.35, "unenhanced_sommerfeld_coefficient_mJ_per_K2_per_mol_of_atoms": 0.83, "density_g_per_cm3": 9.38, "volume_Å3_per_atom": 13.05, "magnetic_order": "ferromagnetic", "kind_of_order_is_decided_in_this_method": true, "net_moment_μB_per_formula_unit": 2.27, "dimensions_of_bonding": 3, "is_polar": false, "nearest_neighbours_Å": {"Ni–Rh": 2.56, "Rh–Al": 2.56, "Rh–Zn": 2.58}, "neighbours": {"Ni": "8 Rh at 2.56 Å and 6 Al at 2.97 Å", "Rh": "2 Ni at 2.56 Å, 4 Al (2 at 2.56 and 2 at 2.58 Å), 2 Zn at 2.58 Å and 6 Rh (1 at 2.93, 4 at 2.97 and 1 at 3.01 Å)", "Zn": "8 Rh at 2.58 Å and 6 Al at 2.97 Å", "Al1": "8 Rh at 2.58 Å, 4 Zn at 2.97 Å and 2 Ni at 2.97 Å", "Al2": "8 Rh at 2.56 Å, 4 Ni at 2.97 Å and 2 Zn at 2.97 Å"}, "lowest_mixture_of_other_formulas": [{"formula": "Rh3ZnAl2", "space_group": "P4/mmm", "share_of_atoms": 0.75, "formation_energy_eV_per_atom": -0.984, "structure_is_from": "OQMD"}, {"formula": "Ni4Rh", "space_group": "I4/m", "share_of_atoms": 0.156, "formation_energy_eV_per_atom": -0.002, "structure_is_from": "Alexandria"}, {"formula": "Rh", "share_of_atoms": 0.094}], "energy_above_that_mixture_meV_per_atom": 24}, "structure": {"cell": {"a": 4.194, "c": 5.934}, "sites": [["Ni", "1a", 0, 0, 0], ["Rh", "4i", 0, 0.5, 0.2465], ["Zn", "1d", 0.5, 0.5, 0.5], ["Al", "1b", 0, 0, 0.5], ["Al", "1c", 0.5, 0.5, 0]], "relaxed_in": "r²SCAN", "before_relaxation": {"source": "a calculated one from the Open Quantum Materials Database", "space_group": "P4/mmm", "cell": {"a": 4.242, "c": 5.948}, "sites": [["Ni", "1a", 0, 0, 0], ["Rh", "4i", 0, 0.5, 0.246], ["Zn", "1d", 0.5, 0.5, 0.5], ["Al", "1b", 0, 0, 0.5], ["Al", "1c", 0.5, 0.5, 0]]}}, "notes_on_the_results": {"notes": ["The formation energy is relative to ferromagnetic fcc Ni, fcc Rh, hcp Zn and fcc Al."]}, "run_times": {"relaxation_and_ground_state": ["The learned potential PET-OMat, first guess at the structure, which DFT may not use (8 atoms): 7 s on 4 vCPUs (AMD EPYC).", "r²SCAN single point, 7 runs (8 atoms): from 8 s (96 k-points, spin-polarised) to 23 s (810 k-points, spin-polarised) on 4 vCPUs (AMD EPYC), summing to 93 s.", "r²SCAN single point, 7 runs (spin-polarised): from 8 s (16 atoms, 245 k-points, light settings) to 19 s (32 atoms, 128 k-points, light settings) on 16 vCPUs (AMD EPYC), summing to 96 s.", "r²SCAN relaxation, 2 runs (spin-polarised): 14 s (8 atoms, 392 k-points, 6 steps) and 19 s (16 atoms, 432 k-points, 4 steps) on 16 vCPUs (AMD EPYC).", "r²SCAN single point with band energies (8 atoms, 810 k-points, bands at 207 k-points, spin-polarised): 9 s on 16 vCPUs (AMD EPYC).", "Together these used 43 vCPU-minutes."]}}